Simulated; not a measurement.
{"formula": "La4CTe2S", "space_group": "P2/m", "property": "relaxed structure and formation energy", "method": {"name": "r²SCAN+rVV10", "program": "dft"}, "notes": ["A learned potential took the relaxation's first steps, and DFT finished it. No distortion of lower symmetry was looked for, except any that an order of spins or orbitals brings, so the crystal may be unstable against one.", "The values with spin–orbit coupling rest on a further run, with no atom moved. All the others leave it out.", "The hull is built from a list of measured and predicted phases of these elements, in the same method. Most of those were relaxed by a learned potential and then loosely by DFT, which in a few left the potential's cell as it was.", "The states at the Fermi level are averaged over about 0.1 eV.", "A label such as La1 counts that element's sites, in the structure's order.", "Our list of phases has no other structure of this formula, so none was compared."], "values": {"formation_energy_eV_per_atom": -1.598, "energy_above_hull_meV_per_atom": 26, "cohesive_energy_eV_per_atom": 5.69, "band_gap_eV": 0.0, "states_at_fermi_level_per_eV_per_atom": 0.37, "unenhanced_sommerfeld_coefficient_mJ_per_K2_per_mol_of_atoms": 0.88, "density_g_per_cm3": 6.3, "volume_Å3_per_atom": 28.16, "magnetic_order": "none", "formation_energy_with_spin_orbit_eV_per_atom": -1.596, "band_gap_with_spin_orbit_eV": 0.0, "states_at_fermi_level_with_spin_orbit_per_eV_per_atom": 0.37, "dimensions_of_bonding": 3, "is_polar": false, "nearest_neighbours_Å": {"La–C": 2.73, "La–S": 2.94, "La–Te": 3.18}, "neighbours": {"La1": "1 C at 2.73 Å, 2 S at 2.94 Å, 3 Te (2 at 3.19 and 1 at 3.37 Å) and 4 La (2 at 3.83 and 2 at 3.97 Å) [LaCS₂Te₃ octahedron, angles 80 to 96°]", "La2": "2 C at 2.78 Å, 1 S at 2.96 Å, 3 Te (1 at 3.18 and 2 at 3.33 Å) and 5 La (1 at 3.66, 2 at 3.83 and 2 at 3.97 Å) [LaC₂STe₃ octahedron, angles 78 to 98°]", "C": "6 La (2 at 2.73 and 4 at 2.78 Å)", "Te1": "6 La (2 at 3.18 and 4 at 3.19 Å)", "Te2": "6 La (4 at 3.33 and 2 at 3.37 Å)", "S": "6 La (4 at 2.94 and 2 at 2.96 Å)"}, "lowest_mixture_of_other_formulas": [{"formula": "La2C2Te", "space_group": "C2/m", "share_of_atoms": 0.312, "formation_energy_eV_per_atom": -1.01, "structure_is_from": "our own calculations"}, {"formula": "LaS", "space_group": "Fm-3m", "share_of_atoms": 0.25, "formation_energy_eV_per_atom": -2.466, "structure_is_from": "the Materials Project"}, {"formula": "LaTe", "space_group": "Fm-3m", "share_of_atoms": 0.25, "formation_energy_eV_per_atom": -1.842, "structure_is_from": "the Materials Project"}, {"formula": "La2Te", "space_group": "I4/mmm", "share_of_atoms": 0.188, "formation_energy_eV_per_atom": -1.236, "structure_is_from": "Alexandria"}], "energy_above_that_mixture_meV_per_atom": 26}, "structure": {"cell": {"a": 7.324, "b": 4.196, "c": 7.715, "beta": 108.15}, "sites": [["La", "2m", 0.2424, 0, 0.7939], ["La", "2n", 0.215, 0.5, 0.2001], ["C", "1a", 0, 0, 0], ["Te", "1f", 0, 0.5, 0.5], ["Te", "1g", 0.5, 0, 0.5], ["S", "1e", 0.5, 0.5, 0]], "relaxed_in": "r²SCAN+rVV10", "before_relaxation": {"source": "a calculated one from the Alexandria database", "space_group": "P2/m", "cell": {"a": 7.334, "b": 4.196, "c": 7.758, "beta": 108.09}, "sites": [["La", "2m", 0.2428, 0, 0.7945], ["La", "2n", 0.2152, 0.5, 0.1996], ["C", "1a", 0, 0, 0], ["Te", "1f", 0, 0.5, 0.5], ["Te", "1g", 0.5, 0, 0.5], ["S", "1e", 0.5, 0.5, 0]]}}, "notes_on_the_results": {"notes": ["Through its 1 C, 3 Te and 2 S, La1 shares edges with 12 La, and corners with 6 La (La–C/S/Te–La 180°). Through its 2 C, 3 Te and 1 S, La2 shares edges with 12 La, and corners with 6 La (La–C/S/Te–La 180°).", "The formation energy is relative to double hcp La, graphite, trigonal Te and orthorhombic S₈.", "No lower state came from starting with parallel or opposed spins."], "on_the_method": {"known_error": "On compounds with a large volume per atom in our tests, it missed measured formation enthalpies by 0.06 eV per atom and volumes by 1.7% on average. Its competing phases and elements may have used any of our builds. Put on one zero, their energies agreed within 0.13 meV per atom in nine of ten, but about one magnetic run in fifty ended in another state."}}, "run_times": {"relaxation_and_ground_state": ["The learned potential PET-MAD, first guess at the structure, which DFT may not use (8 atoms): 10 s on 4 vCPUs (AMD EPYC).", "r²SCAN+rVV10 single point, 3 runs (8 atoms): from 11 s (144 k-points, light settings) to 17 s (48 k-points, spin-polarised) on 4 vCPUs (AMD EPYC), summing to 41 s.", "r²SCAN+rVV10 single point, 9 runs: from 9 s (8 atoms, 144 k-points, spin-polarised, light settings) to 22 s (16 atoms, 72 k-points, spin-polarised, light settings) on 16 vCPUs (AMD EPYC), summing to 2.0 min.", "r²SCAN+rVV10 relaxation (8 atoms, 168 k-points, 5 steps): 15 s on 16 vCPUs (AMD EPYC).", "r²SCAN+rVV10 single point with band energies (8 atoms, 200 k-points, bands at 295 k-points): 15 s on 16 vCPUs (AMD EPYC).", "r²SCAN+rVV10 single point with density of states (8 atoms, 80 k-points, 640-point k-mesh for the density of states): 10 s on 16 vCPUs (AMD EPYC).", "r²SCAN+rVV10+SOC single point with density of states (8 atoms, 80 k-points, 640-point k-mesh for the density of states): 38 s on 16 vCPUs (AMD EPYC).", "Together these used 56 vCPU-minutes."]}}